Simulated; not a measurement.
{"material": "amorphous Sn₄₆In₂₇Al₁₆Zn₁₁ oxide", "nominal_atomic_percent": {"Al": 5.98, "In": 10.09, "O": 62.62, "Sn": 17.2, "Zn": 4.11}, "how_its_cells_were_made": "The learned potential PET-MAD-S 1.6 cooled 6 melts of about 99 atoms (starting temperature 3400 to 3900 K) at 74 to 87 K/ps, with its pressure corrected to DFT's, to 45% of their starting temperature, and then to 300 K in a few ps. VASP, in r²SCAN+rVV10 without spin, then relaxed each glass's atoms and volume at 0 K. Springs kept the hot anions from pairing. So fast a quench leaves more disorder than a real glass has, and the composition may really crystallise or unmix.", "cells": 6, "density": {"method": "The volume that VASP's r²SCAN+rVV10 gave after the learned potential's quench.", "known_error": "It was 4% from the measured density (root mean square) in 45 oxide glasses and dense films.", "g_per_cm3": 6.18}, "thermal_conductivity": {"method": "Calculated by the harmonic theory of Allen and Feldman, in r²SCAN+rVV10 without spin, by our plane-wave PAW DFT code. That relaxed each cell's atoms again at its volume, to 0.003 eV/Å, and found its force constants by perturbation theory, at 500 eV and Γ. They were interpolated to 4×4×4 wavevectors, with the long-ranged forces of the Born charges. A mode's diffusivity sums its couplings to the others by the heat flux, and we gave that sum's delta function a Gaussian's standard deviation of 1.1 to 1.2 meV, which is four spacings of the lower half of the modes. The modes have Bose–Einstein statistics, and the structure is frozen at every temperature. Anharmonicity, the long free paths of sound waves, any electrons' heat and a film's interfaces are left out.", "known_error": "It usually reads low, and it failed its check on films. For about 55 bulk oxide glasses at room temperature, it gave a median 0.8 of the measured value, and 0.65 to 1.1 for eight in ten. About a quarter of those were measured as diffusivities, which we multiplied by our own heat capacities. For 19 oxide and nitride films the median was 0.8 too, but that range was 0.5 to 1.6, and it predicted the changes between one laboratory's films no better than assuming none. In–Zn and In–Ga–Zn oxides read 0.45 to 0.75, and no oxide of Hf or Zr could be checked. Other temperatures are nearly unchecked, and the cold values can be much lower still, as Si₃N₄'s was at 100 K.", "numerical_tests": "In tests on three to fourteen oxide cells each, other k-points, a higher cutoff or HSE06 moved the value at 300 K by under 2%. Twice the atoms moved Al₂O₃'s by 2%, and SiO₂'s by −1 ± 8%. VASP's force constants, with our own sum, agreed within 3% in two cells.", "at_300_k_w_per_m_k": 0.819, "its_standard_error_over_the_cells": 0.01, "by_cell_at_300_k_w_per_m_k": {"1": 0.816, "2": 0.809, "3": 0.866, "4": 0.804, "5": 0.794, "6": 0.825}, "thermal_diffusivity_at_300_k_mm2_per_s": 0.327, "by_temperature_w_per_m_k": {"100 K": 0.432, "150 K": 0.584, "200 K": 0.691, "250 K": 0.766, "300 K": 0.819, "400 K": 0.884, "500 K": 0.92, "600 K": 0.941}}, "minimum_thermal_conductivity": {"method": "Cahill and Pohl's formula, for comparison, with the speeds of sound from Voigt's averages of VASP's r²SCAN+rVV10 elastic constants. For those a learned potential proposed how the ions follow a strain.", "known_error": "For about 75 oxides and nitrides, the value at 300 K was a median 1.0 times the measured one, and 0.7 to 1.6 for eight in ten. Such cells' Young's moduli average about a fifth under the measured ones, so the speeds are probably a tenth low.", "longitudinal_and_transverse_speeds_km_per_s": [5.31, 2.75], "at_300_k_w_per_m_k": 0.99, "at_high_temperature_w_per_m_k": 1.1}, "thermodynamics": {"method": "Our harmonic sums over the same r²SCAN+rVV10 modes of our DFT code, at constant volume.", "known_error": "They weren't checked against measurements. They leave out anharmonicity, expansion, the glass transition and the configurational entropy.", "heat_capacity_j_per_g_k": {"100 K": 0.168, "150 K": 0.252, "200 K": 0.318, "250 K": 0.368, "300 K": 0.405, "400 K": 0.452, "500 K": 0.479, "600 K": 0.496}, "vibrational_entropy_at_300_k_j_per_k_and_mole_of_atoms": 19.8, "zero_point_energy_mev_per_atom": 69.0}, "vibrations": {"method": "Our sums over the same harmonic r²SCAN+rVV10 modes and Allen–Feldman diffusivities of our DFT code, with the cells pooled. A participation ratio is 1 where all atoms share a mode's energy equally.", "known_error": "They weren't checked against measurements. In four cells of various glasses, VASP's wavenumbers agreed within about 5 cm⁻¹ (root mean square). So small a cell describes the lowest band poorly, and overstates a localised mode's participation ratio.", "columns": ["per cent of the modes", "their mean diffusivity in mm²/s", "per cent of the conductivity at 300 K", "their mean participation ratio at Γ", "per cent of the infrared intensity at Γ, by the Born charges of every cell"], "by_wavenumber_per_cm": {"0 to 50": [1.5, 0.906, 5.6, 0.15, 0.2], "50 to 100": [7.5, 0.487, 14.7, 0.24, 1.3], "100 to 150": [10.1, 0.421, 16.7, 0.3, 2.4], "150 to 200": [9.3, 0.404, 14.4, 0.36, 3.7], "200 to 250": [8.6, 0.335, 10.7, 0.39, 5.7], "250 to 300": [7.6, 0.277, 7.4, 0.39, 8.1], "300 to 350": [6.3, 0.245, 5.2, 0.34, 7.3], "350 to 400": [6.2, 0.229, 4.4, 0.29, 7.2], "400 to 450": [6.0, 0.243, 4.3, 0.29, 11.7], "450 to 500": [6.6, 0.256, 4.6, 0.29, 11.0], "500 to 550": [6.0, 0.259, 3.8, 0.27, 10.7], "550 to 600": [5.7, 0.23, 2.9, 0.24, 8.9], "600 to 650": [5.3, 0.218, 2.3, 0.22, 6.4], "650 to 700": [4.5, 0.182, 1.5, 0.18, 5.1], "700 to 750": [4.0, 0.14, 0.9, 0.12, 4.5], "750 to 800": [2.7, 0.09, 0.4, 0.08, 2.5], "800 to 850": [1.2, 0.047, 0.1, 0.04, 1.9], "850 to 900": [0.6, 0.043, 0.0, 0.04, 0.9], "900 to 950": [0.2, 0.01, 0.0, 0.02, 0.4], "950 to 1000": [0.1, 0.037, 0.0, 0.02, 0.2]}}, "dielectric_response": {"method": "Perturbation theory in r²SCAN+rVV10 by our DFT code, on a shifted 2×2×2 mesh, with the ions' part from the harmonic modes at Γ. One soft mode can dominate that part in a cell, so these are medians over every cell.", "known_error": "These weren't themselves checked against measurements. In 356 oxide cells both constants were a median 2% above those of a method in VASP, whose static constant erred by about 25% against measured oxides. That one was 1.6 to 1.8 times too high for five of nine films with much La or Zr, and only 0.4 to 0.6 of the four highest measured constants, those of Nb₂O₅, SrTa₂O₆, LaLuO₃ and a bismuth borate.", "electronic_dielectric_constant": 4.14, "static_dielectric_constant": 15.2, "mean_born_charges_e": {"Al": 2.95, "In": 3.3, "O": -2.07, "Sn": 4.06, "Zn": 2.17}}, "run_times": ["r²SCAN+rVV10 relaxation, perturbation theory with a field and Allen–Feldman sums in our DFT code, 6 runs (99 atoms): 573 to 851 s each on 16 vCPUs (AMD EPYC)."]}